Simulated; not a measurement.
{"formula": "CuSeO4", "space_group": "P-1", "property": "relaxed structure and formation energy", "method": {"name": "r²SCAN", "program": "dft", "known_error": "On oxides and halides in our tests, it missed measured formation enthalpies by 0.07 eV per atom and volumes by 1% on average. Its competing phases and elements may have used any of our builds. Put on one zero, their energies agreed within 0.13 meV per atom in nine of ten, but about one magnetic run in fifty ended in another state."}, "notes": ["The hull is built from a list of measured and predicted phases of these elements, in the same method. Most of those were relaxed by a learned potential and then loosely by DFT, which in a few left the potential's cell as it was.", "In our tests the cohesive energies of 22 transition metals missed by 0.4 eV per atom on average, and a compound carries its elements' errors in proportion.", "A label such as Cu1 counts that element's sites, in the structure's order.", "The formation energy is relative to fcc Cu, trigonal Se and O₂ molecules.", "r²SCAN binds monovalent Cu in oxides too weakly against divalent Cu and the metal, by about 0.1 eV for each Cu atom in our test against measurement. So it makes Cu₂O unstable against CuO and Cu, though the real one is stable.", "Its gap is called direct or indirect in the zone of the magnetic cell, which is twice as large as the crystal's primitive cell and folds its bands.", "r²SCAN can choose the wrong magnetic order, or give one to a crystal that really has none."], "caution": "Some of these results are doubtful; see the notes after them.", "values": {"formation_energy_eV_per_atom": -0.672, "energy_above_hull_meV_per_atom": 21, "cohesive_energy_eV_per_atom": 3.64, "band_gap_eV": 1.72, "gap_is_direct": false, "least_direct_gap_eV": 1.8, "density_g_per_cm3": 4.14, "volume_Å3_per_atom": 13.82, "magnetic_order": "antiferromagnetic", "kind_of_order_is_decided_in_this_method": true, "net_moment_μB_per_formula_unit": 0.0, "dimensions_of_bonding": 3, "is_polar": false, "nearest_neighbours_Å": {"Se–O": 1.65, "Cu–O": 1.9}, "neighbours": {"Cu1 and Cu2": "4 O at 1.90 to 1.95 Å [CuO₄ square, angles 87 to 93°]", "Se": "4 O (3 at 1.65 and 1 at 1.66 Å) [SeO₄ tetrahedron]", "O1, O2, O3 and O4": "1 Se at 1.65 to 1.66 Å and 1 Cu at 1.90 to 1.95 Å (Se–O–Cu 122 to 131°)"}, "lowest_mixture_of_other_formulas": [{"formula": "CuSeO3", "space_group": "Pbca", "share_of_atoms": 0.833, "formation_energy_eV_per_atom": -0.789, "structure_is_from": "the Materials Project"}, {"formula": "O2", "space_group": "C2/m", "share_of_atoms": 0.167, "formation_energy_eV_per_atom": -0.028, "structure_is_from": "the Materials Project"}], "energy_above_that_mixture_meV_per_atom": -9}, "measured": ["Measured on CuSeO4 (phase not stated): formation enthalpy -480.33 kJ/mol (single crystal, 298 K, solution calorimetry).", "Measured on CuSeO4 (phase not stated): formation enthalpy -114.36 kcal/mol (298 K)."], "structure": {"cell": {"a": 4.811, "b": 5.054, "c": 7.411, "alpha": 70.84, "beta": 85.52, "gamma": 76.93}, "sites": [["Cu", "1a", 0, 0, 0], ["Cu", "1f", 0.5, 0, 0.5], ["Se", "2i", 0.0779, 0.6103, 0.7302], ["O", "2i", 0.1706, 0.2562, 0.7852], ["O", "2i", 0.1859, 0.6977, 0.9051], ["O", "2i", 0.2422, 0.7456, 0.5282], ["O", "2i", 0.2711, 0.2866, 0.295]], "relaxed_in": "r²SCAN", "before_relaxation": {"source": "a calculated one from the Alexandria database", "space_group": "P-1", "cell": {"a": 4.846, "b": 5.002, "c": 7.994, "alpha": 71.96, "beta": 88.34, "gamma": 78.08}, "sites": [["Cu", "1a", 0, 0, 0], ["Cu", "1f", 0.5, 0, 0.5], ["Se", "2i", 0.0693, 0.6251, 0.7431], ["O", "2i", 0.1192, 0.2647, 0.7882], ["O", "2i", 0.1988, 0.6928, 0.9162], ["O", "2i", 0.2473, 0.7275, 0.5585], ["O", "2i", 0.2756, 0.2154, 0.2845]]}}, "notes_on_the_results": {"notes": ["DFT reaches this structure both by itself and after a learned potential has taken the relaxation's first steps. No distortion of lower symmetry was looked for, except any that an order of spins or orbitals brings, so the crystal may be unstable against one.", "Through its 4 O, each Cu shares corners with 4 Se. Through its 4 O, Se shares corners with 4 Cu.", "The crystal lies 21 meV per atom above another structure of this formula, one from the Materials Project in space group Pnma. That structure has a formation energy of −0.693 eV per atom and 12.3 Å³ per atom, and is listed with 24 atoms in its primitive cell. On its own mesh of k-points, that structure's gap is 1.2 eV in r²SCAN (a full calculation may find another magnetic order, and a gap that differs by about 1 eV). The Materials Project or the COD lists a sample in that space group.", "Without a U, the gap in r²SCAN of a compound with moments on an open d shell can be several times too narrow."]}, "run_times": {"relaxation_and_ground_state": ["The learned potential PET-MAD, first guess at the structure, which DFT may not use (12 atoms): 15 s on 4 vCPUs (Intel Xeon).", "r²SCAN single point, 9 runs (12 atoms): from 10 s (72 k-points, light settings) to 20 s (75 k-points, spin-polarised) on 4 vCPUs (AMD EPYC), summing to 2.2 min.", "r²SCAN single point, 23 runs (spin-polarised): from 7 s (24 atoms, 36 k-points, light settings) to 22 s (24 atoms, 84 k-points, light settings) on 16 vCPUs, summing to 4.8 min.", "r²SCAN relaxation, 5 runs (spin-polarised): from 6 s (24 atoms, 30 k-points, 2 steps) to 18 s (24 atoms, 30 k-points, 9 steps) on 16 vCPUs (AMD EPYC), summing to 66 s.", "r²SCAN single point with band energies, 3 runs (24 atoms, 135 k-points, spin-polarised): from 24 s (bands at 38 k-points) to 49 s (bands at 138 k-points) on 16 vCPUs (AMD EPYC), summing to 1.7 min.", "Together these used 2.2 vCPU-hours."]}}